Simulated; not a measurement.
{"formula": "Ti6Ga5Al", "space_group": "C2/m", "property": "magnetic ground state among collinear orders", "method": {"name": "r²SCAN", "program": "dft", "known_error": "On metals with no moment on V to Ni or in an f shell in our tests, it told rightly whether a magnet has a net moment or is an antiferromagnet in 4 of 7, gave moments to 7 of 18 that have no magnetic order, and made weak magnets' moments several times too large. Its competing phases and elements may have used any of our builds. Put on one zero, their energies agreed within 0.13 meV per atom in nine of ten, but about one magnetic run in fifty ended in another state."}, "values": {"magnetic_order": "none", "kind_of_order_is_decided_in_this_method": true, "net_moment_μB_per_formula_unit": 0.0}, "structure": {"cell": {"a": 13.722, "b": 5.586, "c": 4.86, "beta": 90.25}, "sites": [["Ti", "4g", 0, 0.249, 0], ["Ti", "8j", 0.1676, 0.2495, 0.3307], ["Ga", "2c", 0, 0, 0.5], ["Ga", "4i", 0.1662, 0, 0.8316], ["Ga", "4i", 0.3352, 0, 0.171], ["Al", "2d", 0, 0.5, 0.5]], "relaxed_in": "r²SCAN", "starting_structure": "a calculated one from the Alexandria database"}, "ground_state": {"method": "r²SCAN", "program": "dft", "energy_above_hull_meV_per_atom": 2}, "notes_on_the_results": {"notes": ["Weak moments appear on a coarse mesh of k-points, but not on the finest."]}}